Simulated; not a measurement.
{"compound": "Sn(PMe3)2Cl4", "formula": "C6H18Cl4P2Sn", "g_per_mol": 412.7, "ligands_with_charges_guessed_from_their_bond_lengths": {"PMe3": "CP(C)C, bound by 1 P", "Cl": "[Cl-], bound by 1 Cl"}, "crystal": "The start is a measured structure (at 188 K, MacDonald et al., 2012, doi:10.1039/c2cc33206j; COD 7112518). As it's used here, it's in P2_1/c and is made of molecules, with 2 C6H18Cl4P2Sn in a primitive cell.", "method": "Plane-wave PAW DFT in VASP 6.6.1, at 520 eV, without spin–orbit coupling. rev-vdW-DF2 relaxed the crystal, with its cell and in its starting symmetry unless a mode at Γ proved clearly unstable, and the free molecule. r²SCAN-D4, r²SCAN+rVV10 and, in all but the dearest crystals, PBE0-D4 are single points on those structures. The compound is taken to stay this crystal and to evaporate whole: melting, other crystal forms, the loss of a ligand and decomposition weren't calculated, so a value doesn't show that it can be sublimed. Each molecule is in a cube that keeps it over 9 Å from its images, with a dipole correction. The crystal's k-mesh is 3×2×2 for its energies, in a primitive cell of 6.7×8.5×13.2 Å. PBE0's exact exchange is cut off at 7 Å in both phases. No larger or smaller molecule was tried in the vapour. Every method shares rev-vdW-DF2's harmonic vibrations. The crystal has no thermal expansion or disorder, which overstates the entropy of sublimation and the pressure. The gas is ideal, with one conformer and any mirror image. Above its melting point the real pressure is the liquid's, which is lower. The vibrations come from finite differences, of 0.007 Å in the gas and 0.015 Å in the crystal, in a cell of 124 atoms at one k-point, with Phonopy and no dipole–dipole correction. Imaginary modes count as real, and none as under 8 cm⁻¹. By our own approximation, each group that can turn has a weak further spring, so that its entropy tends to a free rotor's and doesn't grow without limit.", "known_errors": ["In a check against measurements, rev-vdW-DF2 met our marks for enthalpies and temperatures, but missed our mark for changes between like compounds. They're mostly halides, carbonyls, cyclopentadienyls and β-diketonates, with no amide or alkoxide. Some vibrations, single points and gases' shapes were redone after its first scores.", "On 69 measured crystals the enthalpy's mean error was 13% in rev-vdW-DF2, 13% in r²SCAN-D4, 19% in r²SCAN+rVV10 and 11% in PBE0-D4, with biases of +8%, +3%, +17% and +3%. Part of that is the measurements', as two of one compound differ by 13% on average, in the 39 that have several. In rev-vdW-DF2 the change between 92 like pairs was off by 14 kJ/mol (81% of its mean size), with the right sign in 40 of the 53 changes of 10 kJ/mol or more.", "On 29, the kelvins at which a measured pressure is reached were off by 8%, 12%, 8% and 12%, in that order of methods, and the pressures by a mean 1.0, 1.6, 1.0 and 1.7 powers of ten. For the 16 metal-organics, hypothetical packings included, log10 of the calculated pressure over the measured one averaged +1.2, +1.9, +0.1 and +2.4, and 9 M(acac)3's entropies of sublimation were 12 to 20% too high, which r²SCAN+rVV10's high enthalpies offset.", "Hypothetical packings were off by 24% in 25 enthalpies and 15% in 6 temperatures, in rev-vdW-DF2. The worst temperature, ZrBr4's, was off by -44%.", "A second DFT program, our DFT code, repeated 44 early crystals' static energies on the same structures. It differed by a mean 1.5% in r²SCAN+rVV10, but was always lower in rev-vdW-DF2: by 4 to 7% for compounds with carbon, and by up to 18% for halides.", "In small crystals, 680 eV (six tested) or finer grids (five) moved the static energies by 0.6% at most. Another 3 Å on the least vacuum and the mesh's least repeat (eleven) moved them by up to 0.3%, or 2% in SbI3. A larger cell for the vibrations moved six crystals' entropies by up to 1.6%, and their lowest optical modes by up to 7%, but in 39 whose first cell had forces of over 0.04 eV/Å it moved the entropy by up to 6%, and in 17 of those a low mode by 10 to 58%. ", "For a random 30 early molecules of over 35 atoms, a longer search of the gas's shapes, from another seed, gained at most 0.6 kJ/mol (0.3% of the static energy). "], "spin": {"net_unpaired_electrons": "0", "about": "No other spin of the crystal's own molecule was calculated."}, "sublimation": [{"change": "Sn(PMe3)2Cl4, crystal → Sn(PMe3)2Cl4, gas", "static_energy_kJ_per_mol": {"rev-vdW-DF2": 158.6, "r²SCAN-D4": 143.2, "r²SCAN+rVV10": 157.7, "PBE0-D4": 145.6, "range": "15.4 kJ/mol, 10% of their mean size"}, "enthalpy_at_298_K_kJ_per_mol": {"rev-vdW-DF2": 153.8, "r²SCAN-D4": 138.4, "r²SCAN+rVV10": 152.9, "PBE0-D4": 140.8, "range": "15.4 kJ/mol, 11% of their mean size"}, "entropy_at_298_K_and_1_bar_J_per_mol_K": 238, "zero_point_change_kJ_per_mol": -3.0}], "vapour_pressure_over_the_crystal": {"°C": [25, 200, 250, 300], "log10_Pa": {"r²SCAN-D4": [-6.8, 2.1, 3.5, 4.6], "r²SCAN+rVV10": [-9.4, 0.5, 2.0, 3.3], "PBE0-D4": [-7.2, 1.8, 4.4]}, "K_at_which_it_is_133_Pa_(1_Torr)": {"rev-vdW-DF2": 530, "r²SCAN-D4": 475, "r²SCAN+rVV10": 526, "PBE0-D4": 484, "range": "55 K, 11% of their mean size"}}, "parts_of_the_first_static_energy_kJ_per_mol": {"parting_the_rigid_molecules_in_rev-vdW-DF2": 165.2, "their_relaxing_in_the_gas_in_rev-vdW-DF2": -6.6, "the_D4_term_of_r²SCAN-D4": 67.7, "the_D4_term_of_PBE0-D4": 117.4}, "in_rev-vdW-DF2": {"mean_bonds_Å": {"measured": {"Sn–Cl": 2.466, "Sn–P": 2.565}, "relaxed_crystal": {"Sn–Cl": 2.512, "Sn–P": 2.593}, "gas": {"Sn–Cl": 2.477, "Sn–P": 2.608}}, "crystal": {"density_g_per_cm3": 1.865, "short_contacts_between_molecules_Å": {"Cl···H": 2.7, "C···H": 2.78, "H···H": 2.39}, "lowest_optical_modes_at_Γ_cm-1": "34 40 44 48 56 62 64 69 77 78 84 87", "space_group": "P2_1/c", "hall_symbol": "-P 2ybc", "cell_Å_and_degrees": [6.668, 8.476, 13.203, 90.0, 100.045, 90.0], "fractional_sites": "Sn 0.0000 0.5000 0.0000; Cl 0.2611 0.4928 0.8853; Cl 0.8115 0.7120 0.8871; P 0.1872 0.7253 0.1113; C 0.3216 0.6552 0.2339; C 0.0016 0.8694 0.1363; C 0.3668 0.8268 0.0458; H 0.4363 0.5682 0.2204; H 0.2101 0.5993 0.2750; H 0.3950 0.7548 0.2796; H 0.9121 0.8196 0.1912; H 0.9009 0.8967 0.0632; H 0.0820 0.9763 0.1691; H 0.4255 0.9315 0.0911; H 0.2872 0.8638 0.9694; H 0.4921 0.7467 0.0364"}, "gas": {"Sn(PMe3)2Cl4": {"search": "The learned potential OrbMol-v2 relaxed 16 shaken starts, with any groups turned, and no other isomer tried. DFT relaxed the shape that it has in the crystal's start, and the potential's lowest. They ended within 0.3 kJ/mol.", "ligand_atoms_at_bonding_distance": "Sn has 4 Cl and 2 P", "dipole_D": 0.82, "symmetry_within_0.3_Å": {"symmetry_number": 2}, "lowest_modes_cm-1": "10 14 50 63 81 97 105 111 118 129 137 141", "structure_Å": "Sn -0.045 0.069 0.025; Cl -1.755 -0.405 -1.701; Cl 1.640 0.581 1.763; Cl 1.264 -1.939 -0.688; Cl -1.331 2.041 0.724; P -1.258 -1.546 1.673; P 1.370 1.375 -1.734; C -2.523 -0.717 2.677; C -0.089 -2.322 2.824; C -2.082 -2.900 0.790; C 0.945 3.138 -1.819; C 3.144 1.272 -1.367; C 1.150 0.693 -3.401; H -3.270 -0.264 2.009; H -2.050 0.090 3.254; H -3.010 -1.432 3.358; H 0.396 -1.541 3.426; H 0.686 -2.837 2.238; H -0.611 -3.040 3.475; H -2.542 -3.600 1.504; H -1.334 -3.423 0.177; H -2.845 -2.482 0.119; H 1.100 3.592 -0.830; H 1.563 3.651 -2.571; H -0.119 3.238 -2.074; H 3.428 0.211 -1.316; H 3.727 1.782 -2.149; H 3.336 1.728 -0.387; H 1.796 1.222 -4.119; H 1.408 -0.375 -3.377; H 0.096 0.787 -3.693"}}}, "doubts": ["Some of these results are doubtful; see the notes after them."], "notes_on_the_results": {"doubts": ["Free Sn(PMe3)2Cl4 has 2 modes under 15 cm⁻¹ in size. Unless it's only a group's turning, such a mode swings too far in the harmonic model, and each may overstate the pressure two to four times."]}, "run_times": ["r²SCAN single point on a molecule, to choose its spin, in VASP (31 atoms): 49 s on 16 vCPUs (AMD EPYC).", "rev-vdW-DF2 relaxation of a crystal and its cell in VASP (62 atoms): 381 s on 16 vCPUs (AMD EPYC).", "rev-vdW-DF2 force constants of a crystal by finite differences in VASP (124 atoms): 5,254 s on 16 vCPUs (AMD EPYC).", "phonons and free energies from the force constants, in Phonopy (62 atoms): 3 s on 4 vCPUs (Intel Xeon).", "single points on a crystal, up to r²SCAN+rVV10, in VASP (62 atoms): 237 s on 16 vCPUs (AMD EPYC).", "single points on a crystal, up to PBE0, in VASP (62 atoms): 2,061 s on 16 vCPUs (AMD EPYC).", "rev-vdW-DF2 single point on a molecule in its crystal's shape, in VASP (31 atoms): 87 s on 16 vCPUs (AMD EPYC).", "a search of a molecule's shapes, with the learned potential OrbMol-v2 (31 atoms): 32 s on 8 vCPUs (AMD EPYC).", "rev-vdW-DF2 relaxation of a molecule in VASP, 2 runs (31 atoms): 263 to 888 s each on 16 vCPUs (AMD EPYC).", "rev-vdW-DF2 force constants of a molecule by finite differences in VASP, 2 runs (31 atoms): 1,449 to 1,578 s each on 16 vCPUs (AMD EPYC, Intel Xeon).", "single points on a molecule, up to r²SCAN+rVV10, in VASP (31 atoms): 285 s on 16 vCPUs (AMD EPYC).", "single points on a molecule, up to PBE0, in VASP (31 atoms): 296 s on 16 vCPUs (AMD EPYC)."]}